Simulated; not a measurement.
{"material": "amorphous La₀.₈Si₀.₂O₀.₉₇N₀.₄₂ on Si", "family": "amorphous insulators on silicon, germanium and other cubic channels", "design": {"channel": "Si", "host": "La", "guest": "Si", "share": 0.2, "nitrogen": 0.3}, "what": "one cell of amorphous La₀.₈Si₀.₂O₀.₉₇N₀.₄₂", "formula": "La33N17O40Si8", "method": "Quenched from the melt with the learned potential PET-MAD, which also gave the vibrations, and relaxed with its cell in r²SCAN (our DFT code). The gap with vibrations is from one snapshot, so its difference from the gap at rest is noisy. A gap is at Γ. It passes over one filled level for every 20 anions, and up to as many empty ones that are spread over fewer than ten atoms. The optical permittivity is from r²SCAN in VASP.", "check_against_measurements": {"summary": "This method failed its check, against internal photoemission from one group on 12 channels and photoemission from seven groups on silicon. Between channels, a change in the insulator's conduction edge over the channel's valence edge was 0.68 eV off (root mean square), where 0.5 was allowed and predicting no change gives 0.70. A change of insulator was 0.69 eV off for electrons, against 0.64, and 0.87 for holes, against 0.92. Without silica, both were about twice as far off as predicting no change. Against internal photoemission, the conduction edges of insulators other than silica lay 0.5 eV too low on silicon, on average, and 0.5 eV too high on germanium. Barriers for holes were 0.7 eV too high on average, and Al₂O₃'s and HfO₂'s on silicon 0.9 to 2.3 eV too high. Nine of the alloy channels weren't compared, SiGe among them. The channel's gap, which the barrier for electrons subtracts, is unchecked, as are the density, the permittivity and the bonds.", "properties": {}}, "caveats": ["By our own rule, a cell is partly crystallised if its cations' strongest Bragg peak is over half a perfect crystal's. Glassy ones have 0.15 to 0.4 of it, and some lie between.", "The hybrid's gaps of these glasses can miss those of real films by about 2 eV either way. Silica's is 9.9 eV against a measured 8.9 (Afanas'ev and Stesmans, 2000)."], "quench_ps": 13.8, "partly_crystallised": false, "density_g_cm3": 5.642, "optical_permittivity_zz": 4.608, "gap_ev": {"r2scan": 2.681, "hse06": 3.45, "dielectric_dependent_pbe0": 3.939, "dielectric_dependent_pbe0_with_vibrations": 3.737}, "cations": {"La": {"anions_around": 6.182, "median_bond_angstrom": 2.501}, "Si": {"anions_around": 4.0, "median_bond_angstrom": 1.684}}, "largest_force_left_ev_angstrom": 0.039, "structure_from_learned_potential": {"lattice_angstrom": [[11.854, 0.0, 0.0], [0.0, 11.854, 0.0], [0.0, 0.0, 11.854]], "sites_fractional": [["O", 0.6028, 0.1817, 0.4975], ["La", 0.313, 0.1272, 0.1459], ["La", 0.5189, 0.956, 0.9869], ["N", 0.6851, 0.0022, 0.8568], ["La", 0.768, 0.2932, 0.5218], ["La", 0.1311, 0.8137, 0.7306], ["O", 0.916, 0.5922, 0.7758], ["O", 0.8476, 0.7373, 0.2088], ["La", 0.3177, 0.1207, 0.7825], ["O", 0.987, 0.5355, 0.9832], ["O", 0.1978, 0.1751, 0.5632], ["O", 0.6697, 0.9227, 0.1602], ["N", 0.6217, 0.3381, 0.9395], ["N", 0.1179, 0.6807, 0.5414], ["Si", 0.2559, 0.7164, 0.5263], ["La", 0.2927, 0.6921, 0.999], ["O", 0.3433, 0.6529, 0.6217], ["O", 0.7729, 0.1641, 0.1552], ["O", 0.1774, 0.8785, 0.1012], ["La", 0.0001, 0.0739, 0.6673], ["Si", 0.1537, 0.2917, 0.6205], ["La", 0.6647, 0.7236, 0.1403], ["N", 0.3768, 0.189, 0.3613], ["N", 0.3854, 0.5441, 0.9025], ["O", 0.7208, 0.336, 0.3042], ["Si", 0.6061, 0.3574, 0.7937], ["O", 0.7227, 0.5268, 0.1372], ["O", 0.2675, 0.8504, 0.5745], ["O", 0.1552, 0.0016, 0.7935], ["La", 0.8474, 0.9578, 0.2042], ["N", 0.2002, 0.3329, 0.2714], ["La", 0.9656, 0.8113, 0.4606], ["O", 0.2462, 0.9455, 0.3027], ["La", 0.5664, 0.4308, 0.222], ["N", 0.0121, 0.2909, 0.6397], ["O", 0.0196, 0.5575, 0.2519], ["O", 0.7906, 0.9385, 0.4066], ["La", 0.4916, 0.5957, 0.4609], ["La", 0.5387, 0.6648, 0.8503], ["O", 0.4522, 0.0014, 0.1773], ["Si", 0.8187, 0.2466, 0.2573], ["La", 0.8254, 0.8638, 0.8624], ["La", 0.0277, 0.3124, 0.8491], ["O", 0.5913, 0.6965, 0.644], ["La", 0.3134, 0.4818, 0.7349], ["La", 0.5803, 0.0575, 0.326], ["O", 0.8433, 0.6686, 0.4785], ["La", 0.071, 0.3873, 0.1214], ["O", 0.5567, 0.6342, 0.286], ["O", 0.113, 0.5079, 0.7946], ["La", 0.0207, 0.513, 0.5992], ["Si", 0.858, 0.0474, 0.4572], ["O", 0.9424, 0.122, 0.8595], ["N", 0.4798, 0.9227, 0.4207], ["N", 0.9983, 0.0209, 0.4724], ["N", 0.4055, 0.4316, 0.3689], ["La", 0.7763, 0.4939, 0.9544], ["La", 0.4599, 0.301, 0.5236], ["O", 0.4378, 0.8323, 0.8242], ["La", 0.4644, 0.8463, 0.6258], ["N", 0.8426, 0.1586, 0.3693], ["O", 0.6542, 0.4905, 0.7795], ["La", 0.0767, 0.0373, 0.9782], ["O", 0.7148, 0.7082, 0.9368], ["La", 0.6332, 0.0899, 0.6843], ["O", 0.952, 0.8732, 0.6962], ["La", 0.4071, 0.8194, 0.2655], ["La", 0.2081, 0.5395, 0.3313], ["Si", 0.1372, 0.9313, 0.2233], ["La", 0.0207, 0.7116, 0.1154], ["La", 0.0594, 0.1983, 0.3607], ["La", 0.8453, 0.5332, 0.3122], ["N", 0.3923, 0.1175, 0.96], ["O", 0.8091, 0.0869, 0.5839], ["N", 0.4723, 0.3302, 0.7432], ["Si", 0.345, 0.3178, 0.294], ["La", 0.4249, 0.3326, 0.964], ["O", 0.1342, 0.2302, 0.9955], ["N", 0.0902, 0.7182, 0.8999], ["La", 0.7437, 0.5825, 0.6204], ["N", 0.4136, 0.3125, 0.1617], ["N", 0.9409, 0.3177, 0.2404], ["O", 0.2169, 0.2946, 0.7474], ["O", 0.4723, 0.7657, 0.0615], ["La", 0.311, 0.0312, 0.4692], ["O", 0.0389, 0.8516, 0.2711], ["O", 0.2125, 0.6137, 0.148], ["O", 0.879, 0.3319, 0.9666], ["O", 0.4392, 0.0473, 0.6484], ["Si", 0.0277, 0.5953, 0.8638], ["O", 0.702, 0.2709, 0.7334], ["O", 0.6182, 0.4476, 0.5242], ["La", 0.759, 0.1799, 0.9538], ["O", 0.1962, 0.4086, 0.5586], ["O", 0.8693, 0.4517, 0.4977], ["N", 0.3195, 0.6926, 0.4016], ["O", 0.0887, 0.0598, 0.1976], ["O", 0.9231, 0.9169, 0.0234]]}, "structure_after_r2scan": {"lattice_angstrom": [[12.143, 0.266, 0.023], [0.266, 11.607, 0.029], [0.023, 0.029, 11.881]], "sites_fractional": [["O", 0.5934, 0.187, 0.4758], ["La", 0.2952, 0.1383, 0.1313], ["La", 0.5158, 0.9579, 0.9927], ["N", 0.6878, 0.0101, 0.85], ["La", 0.7493, 0.3003, 0.4938], ["La", 0.1192, 0.7994, 0.7441], ["O", 0.9145, 0.6105, 0.7796], ["O", 0.8299, 0.7127, 0.2093], ["La", 0.3197, 0.068, 0.7914], ["O", 0.967, 0.5334, 0.9876], ["O", 0.2272, 0.1518, 0.5951], ["O", 0.6429, 0.9262, 0.1712], ["N", 0.6044, 0.3529, 0.8925], ["N", 0.1462, 0.6559, 0.5662], ["Si", 0.2719, 0.7151, 0.5571], ["La", 0.2885, 0.6959, 0.0164], ["O", 0.3538, 0.6796, 0.6691], ["O", 0.7893, 0.1668, 0.1355], ["O", 0.1587, 0.8688, 0.1077], ["La", 0.9971, 0.0715, 0.6791], ["Si", 0.1766, 0.2725, 0.65], ["La", 0.6505, 0.7159, 0.1364], ["N", 0.3541, 0.1788, 0.3539], ["N", 0.373, 0.5498, 0.9033], ["O", 0.7315, 0.3375, 0.2886], ["Si", 0.6026, 0.3875, 0.7498], ["O", 0.6844, 0.5207, 0.1081], ["O", 0.252, 0.8582, 0.5838], ["O", 0.1392, 0.9858, 0.8181], ["La", 0.8181, 0.9618, 0.2137], ["N", 0.205, 0.3516, 0.2739], ["La", 0.0033, 0.8115, 0.4588], ["O", 0.1999, 0.8511, 0.3344], ["La", 0.5595, 0.4365, 0.2276], ["N", 0.0401, 0.2749, 0.6724], ["O", 0.0387, 0.5681, 0.2483], ["O", 0.8312, 0.9284, 0.4196], ["La", 0.5063, 0.5601, 0.4981], ["La", 0.5119, 0.6819, 0.8359], ["O", 0.4093, 0.9816, 0.1716], ["Si", 0.831, 0.2461, 0.2405], ["La", 0.817, 0.8619, 0.8643], ["La", 0.0326, 0.3069, 0.8671], ["O", 0.595, 0.7279, 0.6299], ["La", 0.2987, 0.4961, 0.7349], ["La", 0.5284, 0.0658, 0.3143], ["O", 0.9082, 0.6421, 0.4896], ["La", 0.0839, 0.4, 0.1287], ["O", 0.5484, 0.6348, 0.2884], ["O", 0.0989, 0.4964, 0.8059], ["La", 0.0245, 0.4971, 0.6007], ["Si", 0.8846, 0.0515, 0.4524], ["O", 0.9333, 0.1118, 0.8699], ["N", 0.441, 0.9359, 0.4187], ["N", 0.0225, 0.0304, 0.4795], ["N", 0.4104, 0.4163, 0.3829], ["La", 0.7613, 0.5059, 0.9312], ["La", 0.4198, 0.2572, 0.5388], ["O", 0.4264, 0.8765, 0.8212], ["La", 0.4564, 0.8684, 0.6031], ["N", 0.8572, 0.1515, 0.3504], ["O", 0.6731, 0.5101, 0.7447], ["La", 0.0544, 0.0252, 0.9931], ["O", 0.6933, 0.718, 0.922], ["La", 0.6481, 0.0845, 0.6681], ["O", 0.9476, 0.8649, 0.6919], ["La", 0.4004, 0.7882, 0.278], ["La", 0.2246, 0.5481, 0.3534], ["Si", 0.1283, 0.9134, 0.2348], ["La", 0.9955, 0.718, 0.1143], ["La", 0.0524, 0.2418, 0.381], ["La", 0.8593, 0.5263, 0.3214], ["N", 0.3979, 0.1235, 0.955], ["O", 0.8242, 0.1035, 0.5698], ["N", 0.4835, 0.4121, 0.6725], ["Si", 0.3465, 0.3172, 0.2947], ["La", 0.4277, 0.3352, 0.955], ["O", 0.1264, 0.2106, 0.0185], ["N", 0.0857, 0.7084, 0.915], ["La", 0.763, 0.6375, 0.6218], ["N", 0.4157, 0.3111, 0.1621], ["N", 0.9444, 0.3248, 0.222], ["O", 0.2495, 0.2846, 0.768], ["O", 0.4698, 0.7588, 0.0378], ["La", 0.2528, 0.0204, 0.4376], ["O", 0.0035, 0.871, 0.258], ["O", 0.2805, 0.6376, 0.1933], ["O", 0.8563, 0.3386, 0.9055], ["O", 0.4601, 0.0746, 0.6529], ["Si", 0.0175, 0.5923, 0.8725], ["O", 0.682, 0.28, 0.6917], ["O", 0.705, 0.5085, 0.4836], ["La", 0.7487, 0.1893, 0.9353], ["O", 0.2062, 0.3825, 0.5685], ["O", 0.9396, 0.3911, 0.4607], ["N", 0.3524, 0.6817, 0.4462], ["O", 0.1387, 0.0525, 0.2415], ["O", 0.9015, 0.9032, 0.0355]]}, "run_times": ["r²SCAN and HSE06 on the channel's crystal in our DFT code (8 atoms): 26 s on 16 vCPUs (Intel Xeon).", "melt, quench and vibrations of the glass with PET-MAD, 6 runs (98 atoms): 1,778 to 2,466 s each on 4 vCPUs (AMD EPYC).", "r²SCAN relaxation of the glass in our DFT code, 6 runs (98 atoms): 191 to 949 s each on 16 vCPUs (AMD EPYC, Intel Xeon).", "levels of the glass in our DFT code, once with HSE06 and twice with dielectric-dependent PBE0, 6 runs (98 atoms): 305 to 619 s each on 16 vCPUs (AMD EPYC, Intel Xeon).", "melt and quench of the insulator on the channel with PET-MAD, 10 runs (212 atoms): 501 to 1,401 s each on 16 vCPUs (AMD EPYC, Intel Xeon).", "r²SCAN relaxation of the stack in our DFT code, 10 runs (212 atoms): 204 to 372 s each on 16 vCPUs (AMD EPYC, Intel Xeon)."]}